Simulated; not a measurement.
{"material": "amorphous Si₉₀Ca₁₀ oxide", "family": "silicate glasses and oxynitrides", "design": {"base": "Si", "second": "Ca", "second_percent": 10, "third": null, "third_percent": 0, "fourth": null, "fourth_percent": 0, "nitrogen": 0}, "nominal_atomic_percent": {"Ca": 3.45, "O": 65.52, "Si": 31.03}, "method": "One cell of this glass, which learned potentials quenched from the melt and DFT then relaxed. One cell's values scatter about the glass's. Springs kept the hot anions from pairing. So fast a quench leaves more disorder than a real glass has, and the composition may really crystallise or unmix. VASP then calculated the cells in r²SCAN+rVV10 at one k-point, without spin. A cell counts as relaxed if no force is over 0.15 eV/Å. A learned potential proposes how the ions follow a strain or a field, and directions in which it slides are pinned. That can leave one cell's modulus a fifth too high. The moduli are Voigt's averages, an upper bound. Neighbours are counted within 1.32 times the cation's usual distance to its three nearest anions, and their means are over the cations. The mean bond length averages each kind of bond's median. The formation energy is from the elements' crystals and molecules, whose runs had their own cutoff and k-meshes, with no correction. The electrons' responses are plain r²SCAN's. The spectrum is of independent electrons on a finer mesh, with the empty bands raised by HSE06's shift. Tauc's line is fitted where α is 30,000 to 200,000 per cm, and no gap is given where it ends well below the cells' lowest transitions. The index is at 633 nm, from ε∞ in a finite field, with that spectrum's dispersion.", "check_against_measurements": {"summary": "Against measurements on dense films and bulk glasses of oxides and oxynitrides, this method's mean error, and its root-mean-square error in a change, were: density 1% low and 5% (45 cases); Young's modulus 18% low and 21% (29 cases); index 1% high and 3% (34 cases); dielectric constant κ 3% low and 37% (76 cases); Tauc gap 13% low and 23% (31 cases, and 1 with no value). Over amorphous materials of all sorts, they were 1% high and 2% for 50 bond lengths, and 1% high and 13% for 53 coordination numbers. No formation energy or thermal conductivity was compared.", "properties": {"density": {"bar": "met", "least_change_taken_as_resolved": "12%"}, "Young's modulus": {"bar": "missed, with an error in a change of 21% (23% among films), against a bar of 11% and 64% for predicting no change", "least_change_taken_as_resolved": "26%"}, "refractive index": {"bar": "missed, with an error in a change of 4.1% among films, against a bar of 3.5% and 19% for predicting no change", "least_change_taken_as_resolved": "7%"}, "dielectric constant κ": {"bar": "missed, with an error in a change of 37% (45% among films), against a bar of 15% and 90% for predicting no change", "least_change_taken_as_resolved": "45%"}, "Tauc gap": {"bar": "missed, with an error in a change of 23%, against a bar of 9% and 39% for predicting no change", "least_change_taken_as_resolved": "26%"}, "mean bond length": {"bar": "missed, with an error in a change of 2.7% among films, against a bar of 2% and 22% for predicting no change", "least_change_taken_as_resolved": "4%"}, "mean coordination number": {"bar": "missed, with an error in a change of 13% (15% among films), against a bar of 10% and 69% for predicting no change", "least_change_taken_as_resolved": "17%"}}}, "atoms_in_the_cell": {"Ca": 3, "O": 65, "Si": 31}, "density_g_per_cm3": 2.309, "youngs_modulus_gpa": 69.152, "mean_coordination": 4.118, "mean_bond_length_angstrom": 1.705, "formation_energy_ev_per_atom": -3.007, "bulk_modulus_gpa": 50.839, "shear_modulus_gpa": 27.155, "failures": [], "structure_from_the_learned_potential": {"cubic_cell_side_angstrom": 11.345, "positions_angstrom": {"Ca": [[10.025, 3.311, 1.94], [10.08, 1.272, 5.306], [10.067, 9.684, 7.386]], "O": [[0.783, 5.904, 8.689], [7.726, 5.061, 11.311], [9.762, 5.755, 4.282], [3.986, 8.819, 2.31], [9.776, 5.644, 6.888], [3.764, 3.009, 9.046], [7.425, 1.513, 8.228], [0.833, 1.566, 5.079], [5.035, 10.017, 0.083], [5.507, 11.188, 9.023], [7.163, 6.786, 9.397], [2.53, 0.923, 8.206], [4.351, 0.119, 2.093], [3.337, 0.61, 5.14], [5.833, 5.232, 1.91], [9.8, 0.538, 7.471], [4.986, 1.632, 7.242], [9.398, 3.079, 4.061], [9.558, 2.183, 9.595], [2.693, 7.296, 4.182], [2.168, 4.127, 10.875], [2.538, 1.852, 0.849], [2.213, 10.126, 6.685], [9.39, 10.443, 5.188], [10.572, 8.068, 8.832], [4.974, 8.111, 9.592], [9.279, 2.979, 7.058], [6.545, 10.913, 6.668], [6.182, 8.35, 7.315], [0.178, 0.65, 10.66], [9.288, 7.962, 5.696], [3.135, 10.055, 9.3], [9.459, 1.548, 0.87], [7.273, 11.311, 10.928], [9.719, 5.794, 9.897], [3.324, 4.859, 2.212], [2.302, 9.797, 4.045], [7.459, 7.16, 1.614], [4.637, 4.47, 11.135], [3.393, 5.513, 8.987], [8.204, 4.766, 2.606], [6.452, 9.613, 2.203], [8.809, 8.792, 3.133], [0.355, 6.959, 11.083], [7.035, 9.048, 4.957], [1.486, 8.143, 1.962], [0.005, 3.001, 11.308], [2.461, 5.97, 6.537], [7.817, 4.59, 5.581], [2.603, 7.818, 8.37], [9.672, 10.433, 9.933], [8.516, 9.214, 0.561], [7.47, 9.274, 9.38], [4.82, 2.766, 1.836], [1.499, 5.036, 4.232], [0.349, 7.031, 5.515], [0.634, 10.405, 8.688], [2.857, 2.824, 3.855], [4.519, 9.601, 5.558], [2.764, 8.057, 11.018], [2.811, 2.818, 6.472], [1.083, 3.673, 2.041], [4.894, 1.241, 11.136], [7.884, 4.596, 8.463], [0.569, 9.534, 11.274]], "Si": [[3.522, 2.113, 7.732], [2.248, 6.265, 8.12], [1.28, 8.138, 0.339], [2.158, 10.715, 8.193], [3.098, 10.383, 5.34], [11.007, 6.752, 9.571], [1.504, 3.09, 0.547], [8.24, 10.058, 10.574], [7.33, 5.576, 1.472], [2.598, 8.508, 3.102], [8.641, 4.471, 7.026], [10.347, 1.74, 10.934], [6.145, 0.666, 7.78], [1.776, 6.353, 5.128], [3.414, 8.493, 9.602], [9.039, 1.74, 8.137], [8.712, 4.502, 4.191], [3.51, 4.273, 9.99], [8.646, 9.147, 4.707], [4.944, 9.968, 1.712], [11.285, 10.496, 10.167], [7.776, 8.712, 1.904], [4.634, 4.322, 1.414], [4.106, 1.467, 1.19], [8.135, 5.561, 9.776], [10.143, 6.589, 5.611], [5.677, 11.284, 10.612], [6.427, 8.122, 8.905], [2.352, 1.935, 5.143], [2.225, 4.107, 3.146], [6.028, 9.47, 6.133]]}}, "structure_relaxed_by_dft": {"cubic_cell_side_angstrom": 11.345, "positions_angstrom": {"Ca": [[10.009, 3.288, 1.937], [10.081, 1.269, 5.303], [10.087, 9.683, 7.387]], "O": [[0.778, 5.902, 8.679], [7.726, 5.069, 11.311], [9.762, 5.759, 4.282], [3.982, 8.821, 2.31], [9.776, 5.649, 6.891], [3.733, 3.009, 9.052], [7.437, 1.512, 8.217], [0.832, 1.571, 5.066], [5.046, 10.015, 0.079], [5.506, 11.198, 9.02], [7.175, 6.796, 9.385], [2.531, 0.92, 8.192], [4.349, 0.116, 2.091], [3.333, 0.609, 5.144], [5.833, 5.237, 1.909], [9.816, 0.534, 7.472], [4.989, 1.653, 7.248], [9.417, 3.081, 4.059], [9.56, 2.185, 9.596], [2.7, 7.291, 4.184], [2.151, 4.134, 10.884], [2.537, 1.861, 0.86], [2.221, 10.115, 6.688], [9.401, 10.449, 5.194], [10.589, 8.082, 8.845], [4.974, 8.105, 9.592], [9.296, 2.983, 7.064], [6.528, 10.921, 6.661], [6.177, 8.358, 7.312], [0.18, 0.645, 10.657], [9.296, 7.967, 5.695], [3.14, 10.058, 9.307], [9.449, 1.519, 0.863], [7.276, 11.33, 10.92], [9.72, 5.797, 9.886], [3.314, 4.854, 2.204], [2.292, 9.792, 4.045], [7.467, 7.161, 1.626], [4.629, 4.461, 11.137], [3.389, 5.52, 8.999], [8.2, 4.76, 2.609], [6.454, 9.61, 2.207], [8.822, 8.802, 3.13], [0.361, 6.952, 11.081], [7.046, 9.051, 4.958], [1.48, 8.134, 1.969], [11.338, 2.99, 11.323], [2.473, 5.974, 6.542], [7.821, 4.582, 5.583], [2.588, 7.824, 8.384], [9.67, 10.432, 9.931], [8.508, 9.214, 0.552], [7.458, 9.286, 9.379], [4.826, 2.766, 1.842], [1.502, 5.032, 4.241], [0.355, 7.029, 5.52], [0.639, 10.405, 8.689], [2.858, 2.82, 3.848], [4.519, 9.598, 5.542], [2.77, 8.059, 11.031], [2.804, 2.822, 6.465], [1.067, 3.674, 2.052], [4.881, 1.242, 11.134], [7.881, 4.597, 8.461], [0.574, 9.529, 11.275]], "Si": [[3.516, 2.121, 7.73], [2.249, 6.267, 8.122], [1.282, 8.132, 0.345], [2.162, 10.712, 8.195], [3.096, 10.378, 5.336], [11.012, 6.749, 9.571], [1.493, 3.092, 0.557], [8.235, 10.067, 10.57], [7.331, 5.579, 1.475], [2.597, 8.502, 3.102], [8.645, 4.471, 7.028], [10.344, 1.727, 10.931], [6.145, 0.676, 7.776], [1.784, 6.35, 5.133], [3.415, 8.493, 9.611], [9.051, 1.738, 8.137], [8.717, 4.501, 4.19], [3.496, 4.275, 9.997], [8.655, 9.152, 4.705], [4.947, 9.966, 1.711], [11.285, 10.486, 10.166], [7.782, 8.716, 1.904], [4.634, 4.322, 1.417], [4.105, 1.468, 1.196], [8.135, 5.563, 9.774], [10.147, 6.592, 5.613], [5.676, 11.293, 10.61], [6.425, 8.128, 8.9], [2.353, 1.936, 5.139], [2.219, 4.105, 3.147], [6.027, 9.473, 6.125]]}}, "run_times": ["melt and quench on the learned potential PET-MAD-S 1.6 (with VASP's single points, to correct its pressure), 6 runs (99 to 101 atoms): 4,121 to 7,444 s each on 4 vCPUs (AMD EPYC).", "r²SCAN+rVV10 relaxation in VASP, 6 runs (99 to 101 atoms): 360 to 2,200 s each on 16 vCPUs (AMD EPYC, Intel Xeon).", "r²SCAN response to a field in VASP, 4 runs (99 to 101 atoms): 1,130 to 4,479 s each on 16 vCPUs (AMD EPYC).", "r²SCAN response to a field in VASP (again, by damped steps, as the Born charges had missed their sum rule) (99 atoms): 1,224 s on 16 vCPUs (Intel Xeon).", "r²SCAN+rVV10 force constants in VASP, 4 runs (99 to 101 atoms): 566 to 711 s each on 16 vCPUs (AMD EPYC, Intel Xeon).", "r²SCAN+rVV10 elastic constants in VASP, 6 runs (99 to 101 atoms): 735 to 1,186 s each on 16 vCPUs (AMD EPYC, Intel Xeon).", "HSE06 levels in VASP, 4 runs (99 to 101 atoms): 142 to 227 s each on 16 vCPUs (AMD EPYC, Intel Xeon).", "r²SCAN optical spectrum in VASP, 4 runs (99 to 101 atoms): 424 to 1,282 s each on 16 vCPUs (AMD EPYC, Intel Xeon)."]}